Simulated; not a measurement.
{"material": "amorphous Sc₂Ti₂O₇ on Si", "family": "amorphous insulators on silicon, germanium and other cubic channels", "design": {"channel": "Si", "host": "Ti", "guest": "Sc", "share": 0.5, "nitrogen": 0}, "what": "one periodic stack of amorphous Sc₂Ti₂O₇ and Si(001), with two interfaces", "formula": "Sc22Ti22O93Si88", "method": "A stack is periodic, with two abrupt interfaces on Si(001), and has no native oxide, interlayer, hydrogen or fixed charge. The insulator has just enough extra anions to take the electrons of the faces' cut bonds. The insulator was melted and quenched between the faces by the learned potential PET-MAD, with every mass set to 25 u, under restraints that keep the channel whole, its back bonds free of anions, the anions apart and the film unpolarised. Then r²SCAN relaxed it for up to about eight steps at one k-point, with the channel's inner planes held, and lined up the two sides by the potentials at their atoms. The insulator's edges are medians over 6 cells of the glass alone, which PET-MAD quenched and r²SCAN relaxed. They are from PBE0 with 1/ε∞ of exact exchange, in one snapshot of PET-MAD's zero-point and 300 K vibrations. The channel's edges are HSE06's at r²SCAN's lattice, with the valence edge raised as spin–orbit coupling raises r²SCAN's. The code is our DFT code, but for the channel's lattice and spin–orbit shift and the glass's ε∞, which are VASP's.", "check_against_measurements": {"summary": "This method failed its check, against internal photoemission from one group on 12 channels and photoemission from seven groups on silicon. Between channels, a change in the insulator's conduction edge over the channel's valence edge was 0.68 eV off (root mean square), where 0.5 was allowed and predicting no change gives 0.70. A change of insulator was 0.69 eV off for electrons, against 0.64, and 0.87 for holes, against 0.92. Without silica, both were about twice as far off as predicting no change. Against internal photoemission, the conduction edges of insulators other than silica lay 0.5 eV too low on silicon, on average, and 0.5 eV too high on germanium. Barriers for holes were 0.7 eV too high on average, and Al₂O₃'s and HfO₂'s on silicon 0.9 to 2.3 eV too high. Nine of the alloy channels weren't compared, SiGe among them. The channel's gap, which the barrier for electrons subtracts, is unchecked, as are the density, the permittivity and the bonds.", "properties": {}}, "caveats": ["The potential feels no long-range field, and it sets where the ions near the interface end up, and so the interface's dipole. Melting eight pairs again in r²SCAN moved their mean barriers by up to 0.7 eV, and the standard errors leave that out.", "A stack has a gap if r²SCAN gives it over 0.3 eV at its one k-point. The others are averaged in, and the mean is unsound if they are the majority.", "By our own rule, a cell is partly crystallised if its cations' strongest Bragg peak is over half a perfect crystal's. Glassy ones have 0.15 to 0.4 of it, and some lie between.", "The hybrid's gaps of these glasses can miss those of real films by about 2 eV either way. Silica's is 9.9 eV against a measured 8.9 (Afanas'ev and Stesmans, 2000)."], "against_photoemission": "This very pair wasn't compared. In the check's LaScO₃ on Si, the insulator's conduction edge over the channel's valence edge is 0.18 eV below one group's measured value, and the barrier for holes is within 0.1 eV of what follows from that group's gap of the insulator. In the check's Sc₂O₃ on Si, the insulator's conduction edge over the channel's valence edge is 0.33 eV below one group's measured value, and the barrier for holes is 0.51 eV above what follows from that group's gap of the insulator. In the check's TiO₂ on Si, the barrier for holes is 1.13 eV above one group's measured value. This design may miss by another amount.", "this_stack": {"electron_barrier_ev": 0.143, "hole_barrier_ev": 3.828, "r2scan_gap_at_one_k_point_ev": 0.347}, "mean_of_all_stacks": {"electron_barrier_ev": 0.273, "hole_barrier_ev": 3.698, "percent_with_a_gap": 50.0}, "partly_crystallised": false, "strongest_bragg_peak_of_the_cations": 0.222, "mean_atom_of_the_channel_faces": {"bonds_to_insulator_anions": 2.0, "bonds_to_insulator_cations": 0.0, "bonds_along_the_face": 0.0, "share_with_under_four_bonds": 0.0}, "largest_force_left_ev_angstrom": 0.097, "quench_ps": 13.8, "structure_from_learned_potential": {"lattice_angstrom": [[10.88, 0.0, 0.0], [0.0, 10.88, 0.0], [0.0, 0.0, 32.046]], "sites_fractional": [["Si", 0.9887, 0.0273, 0.4283], ["Si", 0.2137, 0.218, 0.4253], ["Si", 0.0316, 0.5138, 0.4242], ["Si", 0.2312, 0.7292, 0.4235], ["Si", 0.5293, 0.0175, 0.4305], ["Si", 0.7308, 0.2355, 0.4242], ["Si", 0.5103, 0.5289, 0.4248], ["Si", 0.7275, 0.728, 0.4263], ["Si", 0.1281, 0.3704, 0.3806], ["Si", 0.3738, 0.1182, 0.3879], ["Si", 0.1096, 0.8765, 0.3876], ["Si", 0.3733, 0.6296, 0.3789], ["Si", 0.6151, 0.3759, 0.3846], ["Si", 0.8708, 0.1334, 0.3795], ["Si", 0.6243, 0.8737, 0.3839], ["Si", 0.8784, 0.6231, 0.3854], ["Si", 0.9999, 0.2523, 0.3382], ["Si", 0.2472, 0.9945, 0.3433], ["Si", 0.9969, 0.7504, 0.3411], ["Si", 0.2519, 0.4978, 0.3387], ["Si", 0.494, 0.2472, 0.3418], ["Si", 0.7487, 0.9987, 0.34], ["Si", 0.5009, 0.7539, 0.339], ["Si", 0.7497, 0.4973, 0.342], ["Si", 0.125, 0.125, 0.2971], ["Si", 0.375, 0.375, 0.2971], ["Si", 0.125, 0.625, 0.2971], ["Si", 0.375, 0.875, 0.2971], ["Si", 0.625, 0.125, 0.2971], ["Si", 0.875, 0.375, 0.2971], ["Si", 0.625, 0.625, 0.2971], ["Si", 0.875, 0.875, 0.2971], ["Si", 0.0, 0.0, 0.2546], ["Si", 0.25, 0.25, 0.2546], ["Si", 0.0, 0.5, 0.2546], ["Si", 0.25, 0.75, 0.2546], ["Si", 0.5, 0.0, 0.2546], ["Si", 0.75, 0.25, 0.2546], ["Si", 0.5, 0.5, 0.2546], ["Si", 0.75, 0.75, 0.2546], ["Si", 0.125, 0.375, 0.2122], ["Si", 0.375, 0.125, 0.2122], ["Si", 0.125, 0.875, 0.2122], ["Si", 0.375, 0.625, 0.2122], ["Si", 0.625, 0.375, 0.2122], ["Si", 0.875, 0.125, 0.2122], ["Si", 0.625, 0.875, 0.2122], ["Si", 0.875, 0.625, 0.2122], ["Si", 0.0, 0.25, 0.1698], ["Si", 0.25, 0.0, 0.1698], ["Si", 0.0, 0.75, 0.1698], ["Si", 0.25, 0.5, 0.1698], ["Si", 0.5, 0.25, 0.1698], ["Si", 0.75, 0.0, 0.1698], ["Si", 0.5, 0.75, 0.1698], ["Si", 0.75, 0.5, 0.1698], ["Si", 0.125, 0.125, 0.1273], ["Si", 0.375, 0.375, 0.1273], ["Si", 0.125, 0.625, 0.1273], ["Si", 0.375, 0.875, 0.1273], ["Si", 0.625, 0.125, 0.1273], ["Si", 0.875, 0.375, 0.1273], ["Si", 0.625, 0.625, 0.1273], ["Si", 0.875, 0.875, 0.1273], ["Si", 0.0036, 1.0, 0.0844], ["Si", 0.2461, 0.2521, 0.0848], ["Si", 0.0037, 0.5018, 0.0836], ["Si", 0.2502, 0.7474, 0.0834], ["Si", 0.5053, 0.9987, 0.085], ["Si", 0.7509, 0.2478, 0.0843], ["Si", 0.5015, 0.5032, 0.0836], ["Si", 0.7508, 0.748, 0.0833], ["Si", 0.1281, 0.3787, 0.0394], ["Si", 0.3776, 0.1272, 0.0458], ["Si", 0.1279, 0.8756, 0.0408], ["Si", 0.379, 0.6287, 0.039], ["Si", 0.6301, 0.3773, 0.0421], ["Si", 0.8832, 0.1283, 0.0418], ["Si", 0.6287, 0.8757, 0.0401], ["Si", 0.8816, 0.6274, 0.0401], ["Si", 0.9848, 0.2722, 0.9967], ["Si", 0.2772, 0.9865, 0.0024], ["Si", 0.9845, 0.775, 0.996], ["Si", 0.2765, 0.4812, 0.9965], ["Si", 0.479, 0.271, 0.0036], ["Si", 0.7771, 0.9856, 0.0004], ["Si", 0.4809, 0.778, 0.9959], ["Si", 0.7773, 0.4792, 0.9995], ["Sc", 0.0766, 0.4604, 0.7324], ["Ti", 0.0549, 0.7914, 0.5718], ["O", 0.5411, 0.7099, 0.862], ["O", 0.3897, 0.6351, 0.7846], ["O", 0.317, 0.7907, 0.6391], ["O", 0.227, 0.0561, 0.9617], ["Ti", 0.5439, 0.2692, 0.7688], ["Sc", 0.4174, 0.8699, 0.8811], ["O", 0.259, 0.521, 0.7165], ["Sc", 0.3668, 0.289, 0.8523], ["Sc", 0.8385, 0.2648, 0.7801], ["O", 0.087, 0.5666, 0.8675], ["Ti", 0.1438, 0.1281, 0.9193], ["Sc", 0.6782, 0.4333, 0.6865], ["O", 0.4228, 0.1728, 0.8028], ["O", 0.5154, 0.5427, 0.6929], ["O", 0.6238, 0.6326, 0.7918], ["O", 0.4575, 0.8932, 0.5666], ["O", 0.8515, 0.6424, 0.8199], ["Ti", 0.3739, 0.4441, 0.6848], ["O", 0.7408, 0.0452, 0.619], ["O", 0.8563, 0.7556, 0.6582], ["Ti", 0.0149, 0.6592, 0.8285], ["Ti", 0.9773, 0.2985, 0.5877], ["Sc", 0.2003, 0.654, 0.6669], ["O", 0.6528, 0.1052, 0.5411], ["O", 0.7732, 0.7696, 0.8923], ["O", 0.6237, 0.6232, 0.4356], ["Sc", 0.9336, 0.8537, 0.9105], ["O", 0.6495, 0.1112, 0.4367], ["Ti", 0.5791, 0.9562, 0.716], ["Ti", 0.8394, 0.9684, 0.7648], ["O", 0.1716, 0.0775, 0.7963], ["Ti", 0.3165, 0.1923, 0.6054], ["O", 0.9831, 0.4472, 0.4653], ["O", 0.1453, 0.6075, 0.4392], ["O", 0.8788, 0.8829, 0.9817], ["O", 0.7655, 0.5822, 0.7221], ["O", 0.989, 0.9247, 0.6059], ["Sc", 0.7745, 0.5148, 0.7821], ["O", 0.5272, 0.7359, 0.9503], ["Ti", 0.2432, 0.7104, 0.7675], ["O", 0.0129, 0.8106, 0.8521], ["O", 0.5474, 0.1106, 0.7375], ["O", 0.8027, 0.5566, 0.5183], ["O", 0.4378, 0.5003, 0.4675], ["Sc", 0.345, 0.0035, 0.7817], ["Sc", 0.4744, 0.0513, 0.539], ["O", 0.6987, 0.3484, 0.7448], ["O", 0.2528, 0.2707, 0.4706], ["Ti", 0.0673, 0.0436, 0.641], ["O", 0.1223, 0.279, 0.7318], ["Sc", 0.2008, 0.5072, 0.5851], ["O", 0.5192, 0.3977, 0.8093], ["O", 0.1986, 0.3117, 0.5886], ["O", 0.3776, 0.8847, 0.9859], ["Sc", 0.3096, 0.5937, 0.4958], ["O", 0.0511, 0.0229, 0.6951], ["O", 0.3526, 0.4869, 0.862], ["Ti", 0.4914, 0.5642, 0.8339], ["O", 0.1064, 0.1182, 0.438], ["O", 0.4671, 0.9249, 0.822], ["O", 0.2249, 0.7743, 0.7145], ["O", 0.7303, 0.0479, 0.9577], ["O", 0.4671, 0.326, 0.72], ["Ti", 0.2369, 0.5783, 0.8956], ["O", 0.031, 0.5673, 0.6798], ["O", 0.0266, 0.7441, 0.9486], ["O", 0.7977, 0.4994, 0.6436], ["O", 0.4973, 0.9935, 0.6692], ["Sc", 0.7371, 0.9795, 0.4965], ["O", 0.2752, 0.058, 0.7245], ["O", 0.3793, 0.3736, 0.9878], ["O", 0.3264, 0.6419, 0.557], ["Sc", 0.7069, 0.7673, 0.8334], ["O", 0.9397, 0.1065, 0.77], ["Ti", 0.8416, 0.7129, 0.5232], ["O", 0.1137, 0.6705, 0.6077], ["O", 0.5202, 0.9792, 0.4798], ["O", 0.4414, 0.8647, 0.7369], ["Sc", 0.5245, 0.6753, 0.7402], ["O", 0.0299, 0.017, 0.8952], ["Ti", 0.1188, 0.12, 0.7424], ["Ti", 0.6644, 0.3342, 0.8589], ["Sc", 0.5032, 0.1884, 0.6747], ["Sc", 0.6484, 0.6446, 0.9164], ["O", 0.0027, 0.19, 0.6298], ["Sc", 0.1355, 0.9565, 0.844], ["Ti", 0.3353, 0.7964, 0.5816], ["O", 0.4891, 0.1547, 0.6009], ["O", 0.3572, 0.2875, 0.6527], ["Ti", 0.6255, 0.134, 0.9233], ["O", 0.7715, 0.8709, 0.5457], ["O", 0.7657, 0.7878, 0.4716], ["O", 0.5691, 0.9968, 0.8936], ["O", 0.7297, 0.9391, 0.8086], ["O", 0.1044, 0.6154, 0.7791], ["O", 0.1971, 0.8707, 0.5613], ["O", 0.722, 0.5439, 0.9591], ["Sc", 0.5744, 0.0634, 0.8345], ["O", 0.2768, 0.9845, 0.8778], ["O", 0.7964, 0.3834, 0.8274], ["Ti", 0.8074, 0.739, 0.7109], ["O", 0.2945, 0.7241, 0.889], ["O", 0.9001, 0.0064, 0.4682], ["O", 0.8834, 0.704, 0.5845], ["O", 0.3024, 0.7558, 0.4666], ["O", 0.5228, 0.2258, 0.875], ["O", 0.8143, 0.2828, 0.5757], ["Ti", 0.9243, 0.588, 0.6315], ["Ti", 0.6794, 0.1753, 0.5956], ["O", 0.2382, 0.0586, 0.6324], ["O", 0.234, 0.5297, 0.9509], ["O", 0.9283, 0.4194, 0.7625], ["O", 0.0263, 0.2728, 0.5319], ["O", 0.2281, 0.8422, 0.799], ["O", 0.3017, 0.5197, 0.6379], ["O", 0.2151, 0.4527, 0.5244], ["O", 0.0411, 0.2194, 0.9536], ["O", 0.774, 0.2881, 0.4685], ["O", 0.2261, 0.2352, 0.8863], ["O", 0.7371, 0.2422, 0.899], ["O", 0.6738, 0.1994, 0.8067], ["O", 0.5286, 0.2013, 0.9625], ["O", 0.6465, 0.7889, 0.7116], ["Sc", 0.8685, 0.3875, 0.5061], ["O", 0.8775, 0.3735, 0.9862], ["Ti", 0.199, 0.2861, 0.5244], ["O", 0.0074, 0.7435, 0.5193], ["Sc", 0.8082, 0.8747, 0.6074], ["O", 0.0051, 0.4631, 0.5959], ["O", 0.6116, 0.4933, 0.875], ["O", 0.8991, 0.8146, 0.7525], ["Sc", 0.3227, 0.9209, 0.685], ["O", 0.316, 0.1631, 0.5447], ["O", 0.7526, 0.9959, 0.7195], ["O", 0.6444, 0.2782, 0.6501]]}, "structure_after_r2scan": {"lattice_angstrom": [[10.88, 0.0, 0.0], [0.0, 10.88, 0.0], [0.0, 0.0, 32.046]], "sites_fractional": [["Si", 0.9884, 0.028, 0.427], ["Si", 0.2124, 0.2171, 0.4238], ["Si", 0.0333, 0.5148, 0.424], ["Si", 0.2309, 0.7316, 0.4228], ["Si", 0.5305, 0.0166, 0.4291], ["Si", 0.7292, 0.2365, 0.4228], ["Si", 0.5079, 0.531, 0.4243], ["Si", 0.7268, 0.7264, 0.4242], ["Si", 0.1277, 0.371, 0.3805], ["Si", 0.3735, 0.1175, 0.3877], ["Si", 0.1079, 0.877, 0.3877], ["Si", 0.3721, 0.632, 0.3787], ["Si", 0.6119, 0.3768, 0.3847], ["Si", 0.8703, 0.1352, 0.3791], ["Si", 0.6251, 0.8744, 0.3829], ["Si", 0.8791, 0.622, 0.385], ["Si", 0.0002, 0.2526, 0.3377], ["Si", 0.2461, 0.9939, 0.3429], ["Si", 0.9972, 0.7499, 0.3408], ["Si", 0.2521, 0.4983, 0.3385], ["Si", 0.4938, 0.2469, 0.3414], ["Si", 0.7496, 0.9998, 0.3394], ["Si", 0.501, 0.7536, 0.3384], ["Si", 0.7489, 0.4965, 0.3418], ["Si", 0.125, 0.125, 0.2971], ["Si", 0.375, 0.375, 0.2971], ["Si", 0.125, 0.625, 0.2971], ["Si", 0.375, 0.875, 0.2971], ["Si", 0.625, 0.125, 0.2971], ["Si", 0.875, 0.375, 0.2971], ["Si", 0.625, 0.625, 0.2971], ["Si", 0.875, 0.875, 0.2971], ["Si", 0.0, 0.0, 0.2546], ["Si", 0.25, 0.25, 0.2546], ["Si", 0.0, 0.5, 0.2546], ["Si", 0.25, 0.75, 0.2546], ["Si", 0.5, 0.0, 0.2546], ["Si", 0.75, 0.25, 0.2546], ["Si", 0.5, 0.5, 0.2546], ["Si", 0.75, 0.75, 0.2546], ["Si", 0.125, 0.375, 0.2122], ["Si", 0.375, 0.125, 0.2122], ["Si", 0.125, 0.875, 0.2122], ["Si", 0.375, 0.625, 0.2122], ["Si", 0.625, 0.375, 0.2122], ["Si", 0.875, 0.125, 0.2122], ["Si", 0.625, 0.875, 0.2122], ["Si", 0.875, 0.625, 0.2122], ["Si", 0.0, 0.25, 0.1698], ["Si", 0.25, 0.0, 0.1698], ["Si", 0.0, 0.75, 0.1698], ["Si", 0.25, 0.5, 0.1698], ["Si", 0.5, 0.25, 0.1698], ["Si", 0.75, 0.0, 0.1698], ["Si", 0.5, 0.75, 0.1698], ["Si", 0.75, 0.5, 0.1698], ["Si", 0.125, 0.125, 0.1273], ["Si", 0.375, 0.375, 0.1273], ["Si", 0.125, 0.625, 0.1273], ["Si", 0.375, 0.875, 0.1273], ["Si", 0.625, 0.125, 0.1273], ["Si", 0.875, 0.375, 0.1273], ["Si", 0.625, 0.625, 0.1273], ["Si", 0.875, 0.875, 0.1273], ["Si", 0.0029, 0.9999, 0.0843], ["Si", 0.2472, 0.2507, 0.0849], ["Si", 0.0035, 0.5014, 0.0842], ["Si", 0.2506, 0.7474, 0.0832], ["Si", 0.5039, 0.9988, 0.0848], ["Si", 0.7506, 0.2473, 0.085], ["Si", 0.5006, 0.503, 0.084], ["Si", 0.7495, 0.7491, 0.0837], ["Si", 0.1286, 0.3781, 0.0403], ["Si", 0.3766, 0.1259, 0.0446], ["Si", 0.1274, 0.876, 0.0404], ["Si", 0.379, 0.6274, 0.0387], ["Si", 0.6284, 0.3756, 0.0434], ["Si", 0.8805, 0.1275, 0.0418], ["Si", 0.6261, 0.8751, 0.0396], ["Si", 0.8787, 0.6259, 0.0413], ["Si", 0.9815, 0.2747, 0.9993], ["Si", 0.2762, 0.9853, 0.0013], ["Si", 0.9823, 0.7711, 0.9984], ["Si", 0.2782, 0.4767, 0.9977], ["Si", 0.4817, 0.2694, 0.0038], ["Si", 0.7748, 0.9847, 0.0007], ["Si", 0.4796, 0.7764, 0.9955], ["Si", 0.7737, 0.4777, 0.0016], ["Sc", 0.0633, 0.4427, 0.7275], ["Ti", 0.0499, 0.7878, 0.5698], ["O", 0.538, 0.6936, 0.8623], ["O", 0.3895, 0.6131, 0.7825], ["O", 0.2946, 0.7954, 0.6417], ["O", 0.2308, 0.0517, 0.9584], ["Ti", 0.5269, 0.2547, 0.7661], ["Sc", 0.4309, 0.8506, 0.8795], ["O", 0.249, 0.5126, 0.716], ["Sc", 0.3715, 0.2787, 0.8531], ["Sc", 0.8169, 0.2552, 0.7699], ["O", 0.0943, 0.5648, 0.867], ["Ti", 0.1342, 0.1315, 0.9215], ["Sc", 0.6834, 0.4219, 0.6834], ["O", 0.4212, 0.152, 0.8047], ["O", 0.51, 0.5089, 0.6897], ["O", 0.6273, 0.6091, 0.7946], ["O", 0.4498, 0.8903, 0.5681], ["O", 0.8623, 0.64, 0.8178], ["Ti", 0.3625, 0.428, 0.6833], ["O", 0.7336, 0.0382, 0.6193], ["O", 0.8319, 0.7542, 0.6566], ["Ti", 0.0313, 0.6609, 0.8277], ["Ti", 0.9744, 0.2924, 0.5866], ["Sc", 0.1935, 0.6483, 0.6668], ["O", 0.6515, 0.0994, 0.5406], ["O", 0.7642, 0.7553, 0.8941], ["O", 0.6223, 0.6243, 0.4354], ["Sc", 0.9209, 0.8454, 0.9145], ["O", 0.6496, 0.1118, 0.4372], ["Ti", 0.5441, 0.9392, 0.7164], ["Ti", 0.8338, 0.9464, 0.7638], ["O", 0.138, 0.0315, 0.7947], ["Ti", 0.3153, 0.1896, 0.6012], ["O", 0.9865, 0.4517, 0.4663], ["O", 0.1472, 0.6087, 0.4391], ["O", 0.8765, 0.8793, 0.9839], ["O", 0.7288, 0.5917, 0.7215], ["O", 0.9818, 0.9224, 0.6036], ["Sc", 0.7912, 0.5193, 0.7786], ["O", 0.5232, 0.7353, 0.9489], ["Ti", 0.2306, 0.6598, 0.7658], ["O", 0.992, 0.8016, 0.8579], ["O", 0.5585, 0.1053, 0.7334], ["O", 0.7968, 0.5555, 0.5181], ["O", 0.4363, 0.5039, 0.4677], ["Sc", 0.3365, 0.9904, 0.7916], ["Sc", 0.4736, 0.0442, 0.5372], ["O", 0.6676, 0.3376, 0.7411], ["O", 0.2515, 0.2742, 0.469], ["Ti", 0.0675, 0.0374, 0.6369], ["O", 0.1089, 0.2647, 0.7362], ["Sc", 0.197, 0.5055, 0.5838], ["O", 0.5053, 0.3791, 0.8091], ["O", 0.1964, 0.3089, 0.5868], ["O", 0.3766, 0.8833, 0.9853], ["Sc", 0.3075, 0.5976, 0.495], ["O", 0.0811, 0.9958, 0.691], ["O", 0.3557, 0.4792, 0.8647], ["Ti", 0.4949, 0.5447, 0.8343], ["O", 0.1048, 0.1196, 0.4384], ["O", 0.4922, 0.9029, 0.8191], ["O", 0.2129, 0.7559, 0.7189], ["O", 0.7337, 0.0401, 0.9555], ["O", 0.4286, 0.3035, 0.7229], ["Ti", 0.2402, 0.5735, 0.8972], ["O", 0.0252, 0.5615, 0.6761], ["O", 0.0189, 0.7372, 0.9504], ["O", 0.7959, 0.4956, 0.6411], ["O", 0.4627, 0.9878, 0.6709], ["Sc", 0.7356, 0.977, 0.493], ["O", 0.2717, 0.0657, 0.7314], ["O", 0.3815, 0.3706, 0.9868], ["O", 0.3199, 0.6437, 0.558], ["Sc", 0.711, 0.7512, 0.8345], ["O", 0.9167, 0.0936, 0.7583], ["Ti", 0.8362, 0.711, 0.521], ["O", 0.1068, 0.6668, 0.6062], ["O", 0.5233, 0.9747, 0.4788], ["O", 0.4091, 0.8793, 0.7419], ["Sc", 0.5353, 0.6286, 0.739], ["O", 0.0391, 0.0061, 0.8984], ["Ti", 0.1108, 0.1028, 0.7423], ["Ti", 0.6722, 0.3183, 0.8539], ["Sc", 0.4961, 0.1773, 0.6742], ["Sc", 0.6407, 0.6313, 0.9173], ["O", 0.9994, 0.1847, 0.6306], ["Sc", 0.1223, 0.9302, 0.8465], ["Ti", 0.3258, 0.7967, 0.5839], ["O", 0.4883, 0.1485, 0.5994], ["O", 0.356, 0.2821, 0.6497], ["Ti", 0.6274, 0.1296, 0.9223], ["O", 0.7627, 0.865, 0.5436], ["O", 0.7672, 0.7864, 0.4697], ["O", 0.5652, 0.9908, 0.8938], ["O", 0.7444, 0.9264, 0.8119], ["O", 0.0892, 0.5645, 0.7764], ["O", 0.1915, 0.8704, 0.5613], ["O", 0.7132, 0.5365, 0.9607], ["Sc", 0.5844, 0.0479, 0.834], ["O", 0.2952, 0.9544, 0.8558], ["O", 0.7997, 0.3748, 0.8187], ["Ti", 0.7695, 0.7549, 0.7074], ["O", 0.2961, 0.7207, 0.8932], ["O", 0.8995, 0.0058, 0.4673], ["O", 0.8797, 0.7021, 0.5833], ["O", 0.3016, 0.7589, 0.4663], ["O", 0.5282, 0.22, 0.8751], ["O", 0.8123, 0.2749, 0.5764], ["Ti", 0.9218, 0.5847, 0.6287], ["Ti", 0.6745, 0.1679, 0.5946], ["O", 0.2315, 0.0598, 0.6257], ["O", 0.232, 0.5227, 0.9517], ["O", 0.8927, 0.4044, 0.7415], ["O", 0.0237, 0.2697, 0.5312], ["O", 0.1718, 0.763, 0.8064], ["O", 0.2927, 0.514, 0.6378], ["O", 0.2145, 0.4524, 0.5237], ["O", 0.0377, 0.2242, 0.9552], ["O", 0.7749, 0.2902, 0.4671], ["O", 0.2264, 0.2163, 0.8841], ["O", 0.7453, 0.2237, 0.8929], ["O", 0.6699, 0.1908, 0.8051], ["O", 0.5379, 0.2026, 0.9623], ["O", 0.5923, 0.7694, 0.7052], ["Sc", 0.8687, 0.3883, 0.5046], ["O", 0.8748, 0.3741, 0.9871], ["Ti", 0.197, 0.2865, 0.522], ["O", 0.0036, 0.7405, 0.5179], ["Sc", 0.8, 0.8702, 0.6045], ["O", 0.0001, 0.458, 0.5935], ["O", 0.618, 0.4772, 0.8722], ["O", 0.8883, 0.7951, 0.7488], ["Sc", 0.2866, 0.9195, 0.6914], ["O", 0.3187, 0.1636, 0.5419], ["O", 0.7298, 0.9367, 0.7201], ["O", 0.6398, 0.2683, 0.6502]]}, "definitions": "The barrier for holes is the channel's valence edge less the insulator's, and that for electrons is the insulator's conduction edge less the channel's. By our own rule, the glass's valence edge passes over one filled level for every 20 anions, which in oxides usually puts it 0.2 to 0.7 eV under the highest, and with nitrogen can put it further. Its conduction edge passes over up to as many empty levels that are spread over fewer than ten atoms.", "run_times": ["r²SCAN and HSE06 on the channel's crystal in our DFT code (8 atoms): 26 s on 16 vCPUs (Intel Xeon).", "melt, quench and vibrations of the glass with PET-MAD, 6 runs (110 atoms): 2,311 to 3,301 s each on 4 vCPUs (AMD EPYC).", "r²SCAN relaxation of the glass in our DFT code, 6 runs (110 atoms): 186 to 826 s each on 16 vCPUs (AMD EPYC, Intel Xeon).", "levels of the glass in our DFT code, once with HSE06 and twice with dielectric-dependent PBE0, 6 runs (110 atoms): 238 to 871 s each on 16 vCPUs (AMD EPYC, Intel Xeon).", "melt and quench of the insulator on the channel with PET-MAD, 10 runs (225 atoms): 1,174 to 2,610 s each on 16 vCPUs (AMD EPYC).", "r²SCAN relaxation of the stack in our DFT code, 10 runs (225 atoms): 157 to 649 s each on 16 vCPUs (AMD EPYC, Intel Xeon)."]}